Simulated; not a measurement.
{"formula": "AgIn3Sb2Te2", "space_group": "P-4m2", "property": "electronic permittivity and Born charges", "method": {"name": "HSE06 perturbation theory, with the ions held, on the structure from r²SCAN+rVV10", "program": "dft", "known_error": "In our tests of HSE06 on 19 crystals without moments, the electronic permittivity was typically 2% from the measured one, and at worst 35% too low."}, "notes": ["The structure's stability wasn't tested in HSE06.", "The remaining notes are on the crystal's structure and ground state.", "r²SCAN+rVV10 puts Cu's and Ag's filled d levels too high, so such a compound's gap is typically 0.6 to 1.1 eV too narrow, and can close."], "caution": "Some of these results are doubtful; see the notes after them.", "values": {"electronic_permittivity": null, "refractive_index": null, "principal_refractive_indices": null, "birefringence": null, "reflectance_below_the_gap": null, "electronic_polarisability_Å3_per_formula_unit": null, "electronic_permittivity_tensor": null, "born_charges_e": null}, "structure": {"cell": {"a": 4.579, "c": 13.01}, "sites": [["Ag", "1a", 0, 0, 0], ["In", "1d", 0, 0, 0.5], ["In", "2f", 0.5, 0.5, 0.2485], ["Sb", "2g", 0, 0.5, 0.374], ["Te", "2g", 0, 0.5, 0.8799]], "relaxed_in": "r²SCAN+rVV10", "starting_structure": "a calculated one, made by putting other elements into a structure from the Materials Project or the Crystallography Open Database and relaxing it with the learned potential PET-OMat"}, "ground_state": {"method": "r²SCAN+rVV10", "program": "dft", "energy_above_hull_meV_per_atom": 12, "magnetic_order": "none"}, "notes_on_the_results": {"notes": ["The numbers that follow are only as calculated, and are too unsure to count as results. The response to a field didn't converge with the k-points of our usual mesh, and no finer one was run.", "Electronic permittivity ε∞, with the ions held: 10.30 in the plane of a and b and 9.77 along c, with a mean of 10.13. Well below the gap and above the vibrations, the mean gives a refractive index of 3.182, and the birefringence is 0.083, with the lower index for a field along c.", "Born charges in e, as means over directions: Ag +1.38, In1 +2.07 (principal values +1.84, +2.18 and +2.18), In2 +2.61, Sb −2.09 (principal values −2.36, −1.99 and −1.93), Te −2.24 (principal values −3.00, −2.12 and −1.60).", "Where the gap without exact exchange is narrow or closed, as it is here, HSE06's electronic permittivity can be far off.", "Spin–orbit coupling closes the gap in r²SCAN+rVV10, so these values, which leave it out, may be far off."]}, "run_times": {"this_property": ["HSE06 single point (8 atoms, 32 k-points): 67 s on 16 vCPUs (Intel Xeon).", "HSE06 DFPT permittivity and Born charges with their ground state (8 atoms, 32 k-points): 11 min on 16 vCPUs (AMD EPYC).", "Together these used 3.3 vCPU-hours."]}}